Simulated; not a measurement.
{"series": "Core levels of the products of the adsorption of compounds of Mo on amorphous InGaZnO₄ with 6.9 OH per nm²", "what_changes": "the ligands", "about": "These values are gathered from the members' own records, and the series may have further members that aren't given here. A pair of members is compared in the methods that have both. The methods disagree on it if two put it in opposite orders, each by more than any stated margin, and it's otherwise too close to tell if one is within that margin. Signs are counted likewise. A percentage is null where the mean size is within the margin. Agreement between methods doesn't show that they're right.", "quantities": [{"quantity": "Mo 3d5/2 binding energy from the clean face's vacuum level, in eV", "methods_and_checks": ["Plane-wave PAW DFT in VASP 6.6.1, as the difference of total energies with and without a core hole, corrected on a surface for the hole's periodic images. Each functional takes the same structure, which r²SCAN+rVV10 in our DFT code relaxed, mostly from a learned potential's proposal. Each element's binding energies are tied to one measured line, so the functionals' agreement on their size shows little, and it's their changes between members that test them. The runs have a frozen core, and on our test molecules r²SCAN's 2p shifts of Al, Si, P and S were on average 6 to 7% larger than all-electron PySCF's, by up to 0.6 eV, and some metals' were off by as large a share or more. A small shift whose initial- and final-state parts nearly cancel can be off by a larger one. A member with unlike atoms of an element gives the sort that its note names. Unless the quantity names an element, that atom can be of another element from one member to the next, as the one that binds comes first. Outside metals each face has its own zero, its vacuum level, so a change of binding energy between faces includes that of their potentials, and spectra wouldn't show it as it stands. Members can differ in their site and coverage, and their own records have the known errors."], "members": [{"member": "MoO2Cl2", "note": "3d5/2 of Mo in ClMoO2, bonded to 2 O and Cl, and to O of the surface; its own record has a doubt; its sort is unchecked against measurements. Its energy was slow to settle, probably as electrons drifted into a level that the hole pulls down, so every functional's value may include some or all of that transfer. Its values, but for PBEsol's, are from a second start, which stops sooner, with less transfer of electrons, and where a transfer is real the first may be the better.", "HSE06": 238.32, "PBEsol": 236.91}, {"member": "MoF6", "note": "3d5/2 of Mo in F6Mo, bonded to 6 F, and to O of the surface; its own record has a doubt; its sort is unchecked against measurements. Its energy was slow to settle, probably as electrons drifted into a level that the hole pulls down, so every functional's value may include some or all of that transfer.", "r²SCAN": 238.89, "HSE06": 240.08, "PBEsol": 238.42}]}, {"quantity": "shift of the named atom's line from the free molecule's, in eV", "methods_and_checks": ["Plane-wave PAW DFT in VASP 6.6.1, as the difference of total energies with and without a core hole, corrected on a surface for the hole's periodic images. Each functional takes the same structure, which r²SCAN+rVV10 in our DFT code relaxed, mostly from a learned potential's proposal. Each element's binding energies are tied to one measured line, so the functionals' agreement on their size shows little, and it's their changes between members that test them. The runs have a frozen core, and on our test molecules r²SCAN's 2p shifts of Al, Si, P and S were on average 6 to 7% larger than all-electron PySCF's, by up to 0.6 eV, and some metals' were off by as large a share or more. A small shift whose initial- and final-state parts nearly cancel can be off by a larger one. A member with unlike atoms of an element gives the sort that its note names. Unless the quantity names an element, that atom can be of another element from one member to the next, as the one that binds comes first. Outside metals each face has its own zero, its vacuum level, so a change of binding energy between faces includes that of their potentials, and spectra wouldn't show it as it stands. Members can differ in their site and coverage, and their own records have the known errors."], "members": [{"member": "MoO2Cl2", "note": "3d5/2 of Mo in ClMoO2, bonded to 2 O and Cl, and to O of the surface; counted from free MoO2Cl2's Mo bonded to 2 O and 2 Cl; its own record has a doubt; its sort is unchecked against measurements. Its energy was slow to settle, probably as electrons drifted into a level that the hole pulls down, so every functional's value may include some or all of that transfer. Its values, but for PBEsol's, are from a second start, which stops sooner, with less transfer of electrons, and where a transfer is real the first may be the better.", "HSE06": -1.95, "PBEsol": -2.23}, {"member": "MoF6", "note": "3d5/2 of Mo in F6Mo, bonded to 6 F, and to O of the surface; counted from free MoF6's Mo bonded to 6 F; its own record has a doubt; its sort is unchecked against measurements. Its energy was slow to settle, probably as electrons drifted into a level that the hole pulls down, so every functional's value may include some or all of that transfer.", "r²SCAN": -4.78, "HSE06": -4.75, "PBEsol": -4.49}]}, {"quantity": "shift from the substrate's own line, of a surface atom that the species has changed, in eV", "methods_and_checks": ["Plane-wave PAW DFT in VASP 6.6.1, as the difference of total energies with and without a core hole, corrected on a surface for the hole's periodic images. Each functional takes the same structure, which r²SCAN+rVV10 in our DFT code relaxed, mostly from a learned potential's proposal. Each element's binding energies are tied to one measured line, so the functionals' agreement on their size shows little, and it's their changes between members that test them. The runs have a frozen core, and on our test molecules r²SCAN's 2p shifts of Al, Si, P and S were on average 6 to 7% larger than all-electron PySCF's, by up to 0.6 eV, and some metals' were off by as large a share or more. A small shift whose initial- and final-state parts nearly cancel can be off by a larger one. A member with unlike atoms of an element gives the sort that its note names. Unless the quantity names an element, that atom can be of another element from one member to the next, as the one that binds comes first. Outside metals each face has its own zero, its vacuum level, so a change of binding energy between faces includes that of their potentials, and spectra wouldn't show it as it stands. Members can differ in their site and coverage, and their own records have the known errors."], "members": [{"member": "MoO2Cl2", "note": "1s of surface O bonded to Zn and Ga, and to Mo of the species; its sort is unchecked against measurements", "r²SCAN": 1.77, "HSE06": 1.82, "PBEsol": 1.72}, {"member": "MoF6", "note": "3d5/2 of surface In bonded to 4 O, and to 2 F of the species; its sort is unchecked against measurements", "r²SCAN": 0.91, "HSE06": 0.94, "PBEsol": 0.84}], "agreement": {"margin": 0.1, "all methods": {"on_each_member's_sign": {"agree": 2, "disagree": 0}, "on_each_pair's_order": {"agree": 1, "disagree": 0}}, "HSE06 against r²SCAN": {"on_each_member's_sign": {"agree": 2, "disagree": 0}, "on_each_pair's_order": {"agree": 1, "disagree": 0}, "mean_difference": 0.04, "mean_absolute_difference_as_percent_of_the_mean_size": 3.0, "mean_absolute_difference_in_changes_between_members_as_percent_of_their_mean_size": 2.3}, "PBEsol against r²SCAN": {"on_each_member's_sign": {"agree": 2, "disagree": 0}, "on_each_pair's_order": {"agree": 1, "disagree": 0}, "mean_difference": -0.06, "mean_absolute_difference_as_percent_of_the_mean_size": 4.5, "mean_absolute_difference_in_changes_between_members_as_percent_of_their_mean_size": 2.3}}}]}